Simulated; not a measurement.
{"formula": "La3NiIn5", "space_group": "P-62m", "property": "electric field gradients and quadrupole couplings", "method": {"name": "r²SCAN", "program": "our DFT code", "known_error": "In our tests on 74 crystals, 83 quadrupole couplings of various elements lay typically 10% from the measured ones, and within 25% four times in five, though small ones can be far off."}, "notes": ["The gradients are for atoms at rest. Vzz is the tensor's principal value of largest size. A coupling is the size of eQVzz/h, for the isotope's tabulated quadrupole moment Q (Stone, IAEA, INDC(NDS)-0833, 2021). A site's number counts its element's sites in the structure's order.", "Spin–orbit coupling is left out, which can move the gradients at and beside In. In our tests it moved some heavy elements' by next to nothing, and Bi's in Bi₂Se₃ by over half.", "The gradient at Ni is less sure than the known error says. In our repeats of gradients over 0.3 × 10²¹ V/m² that passed our other checks, our DFT code's and VASP's sizes differed by over a quarter at 17 of 48 sites of Ni and 12 of 44 of Ir, against 4% of all others."], "caution": "Some of these results are doubtful; see the notes after them.", "structure": {"cell": {"a": 7.691, "c": 4.661}, "sites": [["La", "3f", 0.3865, 0, 0], ["Ni", "1a", 0, 0, 0], ["In", "2d", "1/3", "2/3", 0.5], ["In", "3g", 0.7678, 0, 0.5]], "relaxed_in": "r²SCAN", "starting_structure": "a guess, made by putting other elements into a known structure and scaling its cell"}, "values": {"sites": {"La": {"Vzz_1e21_V_per_m2": -6.56, "asymmetry": 0.16, "isotope": "139La", "quadrupole_coupling_size_MHz": 32.7, "highest_NQR_line_MHz": 6.99}, "Ni": {"Vzz_1e21_V_per_m2": 2.96, "asymmetry": 0.0, "isotope": "61Ni", "quadrupole_coupling_size_MHz": 11.6, "highest_NQR_line_MHz": 5.8}, "In1": {"Vzz_1e21_V_per_m2": -17.0, "asymmetry": 0.0, "Vzz_axis": "along c", "isotope": "115In", "quadrupole_coupling_size_MHz": 317, "highest_NQR_line_MHz": 52.8}, "In2": {"Vzz_1e21_V_per_m2": 8.55, "asymmetry": 0.94, "Vzz_axis": "at right angles to c", "isotope": "115In", "quadrupole_coupling_size_MHz": 160, "highest_NQR_line_MHz": 24.6}}}, "ground_state": {"method": "r²SCAN", "program": "our DFT code", "energy_above_hull_meV_per_atom": 9, "magnetic_order": "none"}, "notes_on_the_results": {"notes": ["By Löwdin's projections, In1's p orbital along the axis of Vzz holds 0.93 electrons, and the two across it 0.69 each on average; In2's p orbital along the axis of Vzz holds 0.64 electrons, and the two across it 0.79 each on average. These counts move charge from anions to cations, so they compare only between sites with like neighbours, and to about 0.03 electron. In our tests such counts followed large changes of a gradient, but not always those of about 10%.", "At La and Ni, a coarser mesh of k-points may change the gradient by up to a quarter, or by 0.04 × 10²¹ V/m² where it is small.", "Where the asymmetry is near 1, Vzz's sign and axis say little."]}, "run_times": {"this_property": ["Our DFT code, r²SCAN single point with electric field gradients (9 atoms, 2,178 k-points): 46 s on 16 vCPUs (AMD EPYC).", "Our DFT code, r²SCAN single point with electric field gradients (9 atoms, 1,134 k-points): 77 s on 4 vCPUs (Intel Xeon).", "Our DFT code, r²SCAN single point (9 atoms, 539 k-points): 56 s on 4 vCPUs (Intel Xeon).", "Together these used 21 vCPU-minutes."]}}